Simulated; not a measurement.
{"formula": "Te0.938Se0.062O3", "space_group": "R-3c", "property": "random alloy", "of": {"alloy": "Te1-xSexO3", "x": 0.062}, "method": {"name": "r²SCAN on a special quasirandom cell of 128 atoms, at 0 K and without the entropy of mixing; the gap is HSE06's without spin–orbit coupling, self-consistent on one k-point, plus what a dense mesh adds in the end members, and with degenerate band edges averaged", "program": "The DFT code, and icet 4.0 for the arrangement", "known_error": "In our tests on 150 semiconductors to which it gave 1 to 4 eV, HSE06 missed the measured gap by 0.3 eV on average, and was up to about 1 eV too narrow in ionic ones."}, "notes": ["In our tests two codes' mixing energies differed by up to 1.3 meV per atom, which here would be 0.09 eV in the interaction parameter.", "The cell holds only 2 Se atoms, so it is a rough stand-in for a random alloy, above all for the bowing.", "The distances are means over each shared site's 6 nearest atoms.", "Coordinates of k are in the reciprocal axes of the conventional cell."], "caution": "Some of these results are doubtful; see the notes after them.", "structure": {"cell": {"a": 4.925, "c": 13.028}, "sites": [[{"Te": 0.938, "Se": 0.062}, "6b", 0, 0, 0], ["O", "18e", 0.3635, 0, 0.25]], "relaxed_in": "r²SCAN", "starting_structure": "one between the relaxed TeO3 and SeO3, both begun in the structure of TeO3, which is a measured one from the Crystallography Open Database"}, "values": {"band_gap_eV": 2.8, "band_gap_with_spin_orbit_eV": 2.81, "gap_type": null, "valence_top_at": "near k = (0.11, 0, 0.22)", "conduction_bottom_at": "Γ", "least_direct_gap_eV": 2.85, "bowing_at_this_x_eV": 1.5, "end_members_gaps_in_this_structure_eV": {"TeO3": 2.93, "SeO3": 2.25}, "mixing_energy_meV_per_atom": 4.3, "interaction_parameter_eV_per_shared_site": 0.296, "formation_energy_eV_per_atom": -0.881, "density_g_per_cm3": 6.28, "volume_Å3_per_atom": 11.4, "volume_above_vegards_law_percent": 0.0, "mean_nearest_neighbour_distances_Å": {"Te–O": 1.92, "Se–O": 1.82}}, "ground_state": {"method": "r²SCAN", "program": "dft", "energy_above_hull_meV_per_atom": 26}, "notes_on_the_results": {"notes": ["The direct and indirect gaps are too close to tell which is the smaller.", "Among measured and predicted phases the hull is of TeO3 (R-3c), SeO2 (P4_2/mbc) and solid O2 (C2/m), and lies 22 meV per atom below the end members in this structure, from which the mixing energy is taken.", "The structure is the supercell's average, in TeO3's symmetry, and the atoms lie up to 0.10 Å from its sites. A learned potential took the relaxation's first steps, and DFT finished it.", "The formation energy is relative to trigonal Te, trigonal Se and O₂ molecules."]}, "run_times": {"this_property": ["r²SCAN single point, 3 runs (8 atoms): from 5 s (432 k-points) to 9 s (100 k-points, spin-polarised) on 4 vCPUs, summing to 19 s.", "r²SCAN relaxation (8 atoms, 100 k-points, 8 steps): 6 s on 4 vCPUs (Intel Xeon 6975P-C).", "r²SCAN single point with band energies, 2 runs (8 atoms, 100 k-points): 5 s (bands at 102 k-points) and 5 s (bands at 14 k-points) on 4 vCPUs (Intel Xeon).", "r²SCAN+SOC single point with band energies (8 atoms, 4×4×4 k-mesh, bands at 10 k-points): 6 s on 4 vCPUs (AMD EPYC 9R45).", "The learned potential PET-MAD, first guess at the structure, which DFT may not use (8 atoms): 14 s on 4 vCPUs (AMD EPYC).", "r²SCAN single point, 4 runs (8 atoms): from 7 s (5×5×5 k-mesh, spin-polarised) to 8 s (128 k-points) on 4 vCPUs (Intel Xeon), summing to 30 s.", "r²SCAN relaxation (8 atoms, 5×5×5 k-mesh, 6 steps): 13 s on 4 vCPUs (Intel Xeon).", "r²SCAN relaxation (128 atoms, 2×2×2 k-mesh, 6 steps): 2.5 min on 16 vCPUs (Intel Xeon).", "r²SCAN single point with band energies, 4 runs (8 atoms): from 4 s (16 k-points, bands at 4 k-points) to 9 s (5×5×5 k-mesh, bands at 102 k-points) on 4 vCPUs (Intel Xeon), summing to 23 s.", "r²SCAN single point with band energies (128 atoms, 1 k-point, bands at 8 k-points): 71 s on 16 vCPUs (Intel Xeon).", "The learned potential PET-MAD, relaxations of the shaken end members, with the choice of their supercell (128 atoms): 28 s on 4 vCPUs (Intel Xeon).", "HSE06 single point with band energies, 4 runs (8 atoms, bands at 4 k-points): from 11 s (16 k-points) to 30 s (6×6×6 k-mesh) on 16 vCPUs (Intel Xeon), summing to 73 s.", "icet and the learned potential PET-MAD, search for a special quasirandom structure, and its relaxation to start DFT from (128 atoms): 48 s on 4 vCPUs (AMD EPYC).", "r²SCAN+SOC single point with band energies, 2 runs (8 atoms, 16 k-points, bands at 4 k-points): 9 to 11 s each on 4 vCPUs (Intel Xeon).", "HSE06 single point with unfolded bands (128 atoms, 1 k-point, bands at 4 k-points): 41 min on 16 vCPUs (AMD EPYC).", "Together these used 12 vCPU-hours.", "Of these, the runs added for a random alloy's supercell (methods run: r²SCAN, a learned potential, HSE06, r²SCAN+SOC) used 12 vCPU-hours.", "A calculation may also rest on runs that weren't added for it.", "Its runs, timed or not, include those on its pure end members."]}}